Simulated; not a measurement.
{"formula": "KScPuCl6", "space_group": "P-31c", "property": "magnetic ground state among collinear orders", "method": {"name": "r²SCAN+U (U = 1 eV on Pu)", "program": "dft", "known_error": "Our tests don't give its error for the magnetic order of a compound of Np or Pu, and it can choose the wrong order, or give one to a crystal that really has none."}, "notes": ["The moments are spins alone, and a site's is that within a sphere whose radius is about 0.4 of its atom's shortest bond.", "The values with spin–orbit coupling rest on a further run, with no atom moved and the spins started along c. All the others leave it out. A small change in an actinide's spin doesn't show that the coupling matters little.", "The moments on plutonium are the spins alone, without the orbital moment, which opposes the spin and is usually as large or larger. The real moments on plutonium, and their order, may be quite different, or they may vanish. With five 5f electrons plutonium's real moment is about 1 μB at most, and with six it is zero, so a larger spin here doesn't mean a larger real moment.", "The ground state's two gaps alone don't show whether spin–orbit coupling has inverted the bands.", "With spin–orbit coupling a gap in r²SCAN+U is usually too narrow, unless the bands are inverted, so it needn't be nearer the real one than the gap without."], "caution": "Some of these results are doubtful; see the notes after them.", "structure": {"cell": {"a": 7.022, "c": 13.131}, "sites": [["K", "2b", 0, 0, 0], ["Sc", "2c", "1/3", "2/3", 0.25], ["Pu", "2d", "2/3", "1/3", 0.25], ["Cl", "12i", 0.0346, 0.3806, 0.1387]], "relaxed_in": "r²SCAN+U (U = 1 eV on Pu)", "starting_structure": "a calculated one from the Alexandria database"}, "values": {"magnetic_order": "ferromagnetic", "kind_of_order_is_decided_in_this_method": false, "net_moment_μB_per_formula_unit": 6.0, "magnetisation_T": 0.25, "site_moments_μB": {"Sc": 0.16, "Pu": 5.34}, "with_spin_orbit": {"sizes_of_spin_moments_μB": {"Sc": 0.2, "Pu": 5.14}, "net_spin_moment_μB_per_formula_unit": 5.86}, "without_it_on_the_same_k_points": {"sizes_of_spin_moments_μB": {"Sc": 0.16, "Pu": 5.34}, "net_spin_moment_μB_per_formula_unit": 6.0}, "list_of_orders": [{"order": "parallel spins", "energy_meV_per_magnetic_atom": 0}, {"order": "spins opposed in none of the Pu–Pu pairs at 7.00 Å, none at 7.03 Å and half at 7.71 Å", "energy_meV_per_magnetic_atom": 0.1}, {"order": "spins opposed in none of the Pu–Pu pairs at 7.00 Å, none at 7.03 Å and all at 7.71 Å", "energy_meV_per_magnetic_atom": 0.1}, {"order": "spins opposed in none of the Pu–Pu pairs at 7.00 Å, all at 7.03 Å and none at 7.71 Å", "energy_meV_per_magnetic_atom": 3.5}, {"order": "spins opposed in all of the Pu–Pu pairs at 7.00 Å, half at 7.03 Å and half at 7.71 Å", "energy_meV_per_magnetic_atom": 6.0}]}, "ground_state": {"method": "r²SCAN+U", "program": "dft", "energy_above_hull_meV_per_atom": 18}, "notes_on_the_results": {"notes": ["By their coarse meshes of k-points, the list's energies can be several meV off.", "The magnetic order is undecided, since the lowest states are too close to rank with confidence. One of them has opposed spins and no net moment, and the values are for another.", "This is the lowest state found from nine collinear starts. The list's distances and energies, per Pu, are from rougher runs with fewer k-points, on the structure relaxed from parallel spins. The list leaves out further states, from +3.5 up.", "In its magnetic order, a distortion strains the crystal by up to 0.3% and shifts atoms by up to 0.02 Å, which is averaged out in the structure that is given.", "The electrons with a U may settle in several states, and this is the lowest that a search found in this cell."]}}